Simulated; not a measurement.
{"formula": "Si3N4", "space_group": "Fd-3m", "property": "sound speeds, the Debye temperature, and rough estimates of the thermal conductivity", "method": {"name": "Christoffel's equation for sound, starting from the crystal as relaxed in BEEF-vdW", "program": "VASP 6.6.1", "run_in": "BEEF-vdW", "by_quantity": ["Debye temperature, longitudinal speed of sound, transverse speed of sound: BEEF-vdW, from the elastic constants"], "in_general": "The elastic constants, from strained cells in the ground state's own method, give the speeds and the Debye temperature. Cahill's model gives the conductivity of a glass, and Slack's formula a rough one for the crystal, with no scattering calculated and the anharmonicity guessed from Poisson's ratio. In our test on 51 measured crystals, with r²SCAN's elastic constants, Slack's was typically off by a factor of 2.6, either way. The ground state's own program gives the stresses. Our own scripts fit the elastic constants to them, and apply the published formulas."}, "structure": {"origin_choice": 2, "cell": {"a": 7.775}, "sites": [["Si", "8a", 0.125, 0.125, 0.125], ["Si", "16d", 0.5, 0.5, 0.5], ["N", "32e", 0.2574, 0.2574, 0.2574]], "relaxed_in": "BEEF-vdW", "starting_structure": "a calculated one from the Open Quantum Materials Database"}, "values": {"longitudinal_sound_speed_of_a_polycrystal_in_km/s": 12.59, "shear_sound_speed_of_a_polycrystal_in_km/s": 7.98, "Debye_mean_of_the_sound_speeds_in_km/s": 8.68, "highest_sound_speed_in_any_direction_in_km/s": 13.63, "lowest_sound_speed_in_any_direction_in_km/s": 6.49, "acoustic_impedance_of_a_polycrystal_in_MRayl": 49.9, "Debye_temperature_from_the_elastic_constants_in_K": 1272, "least_lattice_thermal_conductivity_at_300_K_by_Cahill's_model_in_W/(m_K)": 1.83, "lattice_thermal_conductivity_at_300_K_by_Slack's_formula_in_W/(m_K)": 119.8}, "notes_on_the_results": {"notes": ["Sound, from the elastic constants by VASP's BEEF-vdW: in a polycrystal 12.59 km/s lengthwise and 7.98 in shear, from a bulk modulus of 292 GPa, a shear modulus of 253 GPa and a density of 3.97 g/cm³. Its acoustic impedance is 49.9 MRayl.", "The three waves' speeds in km/s are 11.39, 9.17 and 9.17 along a. Over all directions they range from 6.49 to 13.63.", "Debye temperature: 1272 K, from a mean speed of 8.68 km/s, which is over the single crystal's directions and weights the slowest waves most.", "Cahill's model gives 1.83 W/(m K) at 300 K for the conductivity that its lattice would have as a glass, which is roughly the least that it could have.", "Slack's formula gives 120 W/(m K) at 300 K, for 14 atoms in the primitive cell and a Grüneisen parameter of 1.16, which is only guessed from Poisson's ratio, 0.16. No scattering of phonons was calculated."]}, "run_times": {"this_calculation": ["The learned potential PET-OMat, finite-difference Hessian to precondition DFT's relaxation, 2 runs (14 atoms): 9 s each on 4 vCPUs (AMD EPYC).", "VASP, BEEF-vdW relaxation in a fixed cell for the elastic constants, 2 runs (14 atoms, 6×6×6 k-mesh, 3 steps): 1.8 min each on 16 vCPUs.", "Together these used 58 vCPU-minutes."]}}